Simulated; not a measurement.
{"formula": "YRh3", "space_group": "P6_3/mmc", "property": "band gap", "method": {"name": "HSE06, without phonons or spin–orbit coupling", "program": "dft", "known_error": "In our tests HSE06 closed several narrow gaps, of up to 0.3 eV, and an optical one of 0.75 eV. A zero can also be false where the real crystal has a lower symmetry."}, "caution": "The crystal's structure or ground state is in some doubt; see the notes after the results.", "structure": {"cell": {"a": 5.223, "c": 17.369}, "sites": [["Y", "2c", "1/3", "2/3", 0.25], ["Y", "4f", "1/3", "2/3", 0.0422], ["Rh", "2a", 0, 0, 0], ["Rh", "2b", 0, 0, 0.25], ["Rh", "2d", "1/3", "2/3", 0.75], ["Rh", "12k", 0.1672, 0.3344, 0.6265]], "relaxed_in": "r²SCAN", "starting_structure": "a calculated one from the Materials Project"}, "values": {"band_gap_eV": 0.0}, "measured": ["Measured: band gap 0 eV (CeNi3 type, a metal, no gap)."], "ground_state": {"method": "r²SCAN", "program": "dft", "energy_above_hull_meV_per_atom": 0, "band_gap_eV": 0.0, "magnetic_order": "none"}, "notes_on_the_results": {"notes": ["The remaining notes are on the crystal's structure and ground state.", "Learned potentials relaxed some other structures of this formula and put them higher, and DFT didn't calculate them, so one may still be lower."]}, "run_times": {"this_property": ["HSE06 single point with band energies (24 atoms, 50 k-points, bands at 7 k-points): 4.6 min on 32 vCPUs (AMD EPYC)."]}}